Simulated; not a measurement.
{"material": "amorphous La₀.₉Zr₀.₁O₁.₅₅ on 4H-SiC", "family": "amorphous insulators on GaN and silicon carbide", "design": {"channel": "4H-SiC", "host": "La", "guest": "Zr", "share": 0.1, "nitrogen": 0}, "what": "one periodic stack of partly crystallised La₀.₉Zr₀.₁O₁.₅₅ and 4H-SiC(0001), with two interfaces", "formula": "La30Zr3C120H24O63Si120", "method": "Quenched from the melt with the learned potential PET-MAD, and partly relaxed in r²SCAN with the channel's inner planes held. The barriers use this stack's line-up, HSE06 edges for the channel, and dielectric-dependent PBE0 edges for the vibrating glass. The channel is two mirrored halves, whose backs are capped with hydrogen and face each other across a gap.", "check_against_measurements": {"summary": "Barriers for holes were compared with 18 photoemission values from three groups, mostly of simple oxides on GaN. A change of insulator within one group's values was 0.63 eV off, against 1.03 eV for predicting no change, but among the metal oxides alone it was hardly better than predicting no change. Barriers for electrons failed the same check (1.6 eV off, no better than no change), and oxynitrides, the interface's own dipole and the other properties are unchecked.", "properties": {"barrier for holes": {"bar": "missed, with an error in a change of 0.63 eV, where 0.5 was allowed and predicting no change gives 1.03", "least_change_taken_as_resolved": "0.65 eV"}}, "failed": {"barrier for electrons": "an error in a change of 1.63 eV, against a bar of 0.50 and 1.60 for predicting no change"}}, "known_limit": "Against 12 measured cases on GaN and SiC, ten of this method's conduction edges were within about 0.8 eV, as often high as low. MgO's was about 3 eV too low, and that of an oxide of Al and Ti 1.5 eV too high. So a change in the barrier for electrons between insulators was no better than predicting none.", "caveats": ["By our own rule, a cell is partly crystallised if its cations' strongest Bragg peak is over half a perfect crystal's. Glassy ones have 0.15 to 0.4 of it, and some lie between.", "The hybrid's gaps of these glasses can miss those of real films by about 2 eV either way. Silica's is 9.9 eV against a measured 8.9 (Afanas'ev and Stesmans, 2000), and MgO's barriers on GaN are 2.3 eV for holes and 0.1 for electrons, against a measured 1.2 and 2.8 (Supardan and colleagues, 2019)."], "quench_ps": 13.8, "partly_crystallised": true, "strongest_bragg_peak_of_the_cations": 0.736, "barriers_ev": {"electrons": 0.39, "holes": 1.587}, "r2scan_gap_at_one_k_point_ev": 1.37, "largest_force_left_ev_angstrom": 0.313, "structure_from_learned_potential": {"lattice_angstrom": [[9.228, 5.328, 0.0], [-9.228, 5.328, 0.0], [0.0, 0.0, 46.27]], "sites_fractional": [["Si", 0.0006, 0.5037, 0.5927], ["Si", 0.1713, 0.8381, 0.5912], ["Si", 0.0014, 0.0011, 0.5947], ["Si", 0.1681, 0.3367, 0.5951], ["Si", 0.33, 0.672, 0.5913], ["Si", 0.3352, 0.1689, 0.5929], ["Si", 0.5005, 0.4994, 0.5924], ["Si", 0.6588, 0.828, 0.5912], ["Si", 0.5011, 0.0007, 0.5884], ["Si", 0.6647, 0.3307, 0.5932], ["Si", 0.8355, 0.6684, 0.5939], ["Si", 0.8333, 0.1664, 0.5942], ["C", 0.164, 0.6683, 0.5774], ["C", 0.3354, 0.0044, 0.5775], ["C", 0.1669, 0.1688, 0.5802], ["C", 0.3333, 0.5023, 0.5796], ["C", 0.4979, 0.8336, 0.5767], ["C", 0.5004, 0.3334, 0.5786], ["C", 0.6677, 0.6655, 0.5787], ["C", 0.832, 0.9985, 0.5801], ["C", 0.6701, 0.1687, 0.5785], ["C", 0.8314, 0.4997, 0.5795], ["C", 0.0009, 0.8355, 0.5794], ["C", 0.0005, 0.3341, 0.5801], ["Si", 0.1657, 0.6666, 0.5375], ["Si", 0.3339, 0.0009, 0.5372], ["Si", 0.1665, 0.1672, 0.5388], ["Si", 0.3328, 0.4998, 0.5385], ["Si", 0.4996, 0.8334, 0.5369], ["Si", 0.5, 0.3334, 0.5381], ["Si", 0.6671, 0.6661, 0.5381], ["Si", 0.8336, 0.0, 0.5387], ["Si", 0.6675, 0.1671, 0.5377], ["Si", 0.8328, 0.5, 0.5385], ["Si", 0.9996, 0.8337, 0.5384], ["Si", 0.0002, 0.3333, 0.5388], ["C", 0.1667, 0.5, 0.5244], ["C", 0.3333, 0.8333, 0.5244], ["C", 0.1667, 1.0, 0.5244], ["C", 0.3333, 0.3333, 0.5244], ["C", 0.5, 0.6667, 0.5244], ["C", 0.5, 0.1667, 0.5244], ["C", 0.6667, 0.5, 0.5244], ["C", 0.8333, 0.8333, 0.5244], ["C", 0.6667, 1.0, 0.5244], ["C", 0.8333, 0.3333, 0.5244], ["C", 0.0, 0.6667, 0.5244], ["C", 0.0, 0.1667, 0.5244], ["Si", 0.1667, 0.5, 0.4834], ["Si", 0.3333, 0.8333, 0.4834], ["Si", 0.1667, 1.0, 0.4834], ["Si", 0.3333, 0.3333, 0.4834], ["Si", 0.5, 0.6667, 0.4834], ["Si", 0.5, 0.1667, 0.4834], ["Si", 0.6667, 0.5, 0.4834], ["Si", 0.8333, 0.8333, 0.4834], ["Si", 0.6667, 1.0, 0.4834], ["Si", 0.8333, 0.3333, 0.4834], ["Si", 0.0, 0.6667, 0.4834], ["Si", 0.0, 0.1667, 0.4834], ["C", 0.1667, 0.6667, 0.4698], ["C", 0.3333, 0.0, 0.4698], ["C", 0.1667, 0.1667, 0.4698], ["C", 0.3333, 0.5, 0.4698], ["C", 0.5, 0.8333, 0.4698], ["C", 0.5, 0.3333, 0.4698], ["C", 0.6667, 0.6667, 0.4698], ["C", 0.8333, 0.0, 0.4698], ["C", 0.6667, 0.1667, 0.4698], ["C", 0.8333, 0.5, 0.4698], ["C", 0.0, 0.8333, 0.4698], ["C", 0.0, 0.3333, 0.4698], ["Si", 0.1667, 0.6667, 0.429], ["Si", 0.3333, 0.0, 0.429], ["Si", 0.1667, 0.1667, 0.429], ["Si", 0.3333, 0.5, 0.429], ["Si", 0.5, 0.8333, 0.429], ["Si", 0.5, 0.3333, 0.429], ["Si", 0.6667, 0.6667, 0.429], ["Si", 0.8333, 0.0, 0.429], ["Si", 0.6667, 0.1667, 0.429], ["Si", 0.8333, 0.5, 0.429], ["Si", 0.0, 0.8333, 0.429], ["Si", 0.0, 0.3333, 0.429], ["C", 1.0, 0.5, 0.4155], ["C", 0.1667, 0.8333, 0.4155], ["C", 0.0, 0.0, 0.4155], ["C", 0.1667, 0.3333, 0.4155], ["C", 0.3333, 0.6667, 0.4155], ["C", 0.3333, 0.1667, 0.4155], ["C", 0.5, 0.5, 0.4155], ["C", 0.6667, 0.8333, 0.4155], ["C", 0.5, 1.0, 0.4155], ["C", 0.6667, 0.3333, 0.4155], ["C", 0.8333, 0.6667, 0.4155], ["C", 0.8333, 0.1667, 0.4155], ["Si", 1.0, 0.5, 0.3746], ["Si", 0.1667, 0.8333, 0.3746], ["Si", 0.0, 0.0, 0.3746], ["Si", 0.1667, 0.3333, 0.3746], ["Si", 0.3333, 0.6667, 0.3746], ["Si", 0.3333, 0.1667, 0.3746], ["Si", 0.5, 0.5, 0.3746], ["Si", 0.6667, 0.8333, 0.3746], ["Si", 0.5, 1.0, 0.3746], ["Si", 0.6667, 0.3333, 0.3746], ["Si", 0.8333, 0.6667, 0.3746], ["Si", 0.8333, 0.1667, 0.3746], ["C", 0.1667, 0.6667, 0.361], ["C", 0.3333, 0.0, 0.361], ["C", 0.1667, 0.1667, 0.361], ["C", 0.3333, 0.5, 0.361], ["C", 0.5, 0.8333, 0.361], ["C", 0.5, 0.3333, 0.361], ["C", 0.6667, 0.6667, 0.361], ["C", 0.8333, 0.0, 0.361], ["C", 0.6667, 0.1667, 0.361], ["C", 0.8333, 0.5, 0.361], ["C", 0.0, 0.8333, 0.361], ["C", 0.0, 0.3333, 0.361], ["H", 0.1667, 0.6667, 0.3378], ["H", 0.3333, 0.0, 0.3378], ["H", 0.1667, 0.1667, 0.3378], ["H", 0.3333, 0.5, 0.3378], ["H", 0.5, 0.8333, 0.3378], ["H", 0.5, 0.3333, 0.3378], ["H", 0.6667, 0.6667, 0.3378], ["H", 0.8333, 0.0, 0.3378], ["H", 0.6667, 0.1667, 0.3378], ["H", 0.8333, 0.5, 0.3378], ["H", 0.0, 0.8333, 0.3378], ["H", 0.0, 0.3333, 0.3378], ["Si", 0.9962, 0.4932, 0.9996], ["Si", 0.1685, 0.8349, 0.999], ["Si", 0.0002, 0.9984, 0.9974], ["Si", 0.1633, 0.3312, 0.0001], ["Si", 0.3319, 0.665, 0.9972], ["Si", 0.3354, 0.1681, 0.9993], ["Si", 0.5055, 0.501, 0.9992], ["Si", 0.6679, 0.8314, 0.9988], ["Si", 0.4985, 0.0029, 0.999], ["Si", 0.6688, 0.3336, 0.0092], ["Si", 0.8367, 0.6651, 0.9995], ["Si", 0.8308, 0.1653, 0.9995], ["C", 0.1655, 0.6644, 0.0121], ["C", 0.3335, 0.0013, 0.0134], ["C", 0.1669, 0.1651, 0.0126], ["C", 0.3352, 0.5, 0.0121], ["C", 0.4991, 0.8334, 0.0117], ["C", 0.4998, 0.3335, 0.0145], ["C", 0.6694, 0.6663, 0.0133], ["C", 0.834, 0.9992, 0.0125], ["C", 0.6657, 0.1639, 0.0147], ["C", 0.8361, 0.5011, 0.0151], ["C", 0.0013, 0.8338, 0.0127], ["C", 0.9975, 0.3301, 0.0141], ["Si", 0.1669, 0.6663, 0.0536], ["Si", 0.3329, 0.9999, 0.0542], ["Si", 0.1661, 0.1656, 0.0538], ["Si", 0.3338, 0.5007, 0.0536], ["Si", 0.4993, 0.833, 0.0534], ["Si", 0.4992, 0.3334, 0.0554], ["Si", 0.6672, 0.6671, 0.0541], ["Si", 0.834, 0.9998, 0.0537], ["Si", 0.6664, 0.1653, 0.0555], ["Si", 0.8346, 0.501, 0.0556], ["Si", 0.0002, 0.834, 0.0538], ["Si", 0.9998, 0.3327, 0.0545], ["C", 0.1667, 0.5, 0.0679], ["C", 0.3333, 0.8333, 0.0679], ["C", 0.1667, 1.0, 0.0679], ["C", 0.3333, 0.3333, 0.0679], ["C", 0.5, 0.6667, 0.0679], ["C", 0.5, 0.1667, 0.0679], ["C", 0.6667, 0.5, 0.0679], ["C", 0.8333, 0.8333, 0.0679], ["C", 0.6667, 1.0, 0.0679], ["C", 0.8333, 0.3333, 0.0679], ["C", 0.0, 0.6667, 0.0679], ["C", 0.0, 0.1667, 0.0679], ["Si", 0.1667, 0.5, 0.1088], ["Si", 0.3333, 0.8333, 0.1088], ["Si", 0.1667, 1.0, 0.1088], ["Si", 0.3333, 0.3333, 0.1088], ["Si", 0.5, 0.6667, 0.1088], ["Si", 0.5, 0.1667, 0.1088], ["Si", 0.6667, 0.5, 0.1088], ["Si", 0.8333, 0.8333, 0.1088], ["Si", 0.6667, 1.0, 0.1088], ["Si", 0.8333, 0.3333, 0.1088], ["Si", 0.0, 0.6667, 0.1088], ["Si", 0.0, 0.1667, 0.1088], ["C", 0.1667, 0.6667, 0.1225], ["C", 0.3333, 0.0, 0.1225], ["C", 0.1667, 0.1667, 0.1225], ["C", 0.3333, 0.5, 0.1225], ["C", 0.5, 0.8333, 0.1225], ["C", 0.5, 0.3333, 0.1225], ["C", 0.6667, 0.6667, 0.1225], ["C", 0.8333, 0.0, 0.1225], ["C", 0.6667, 0.1667, 0.1225], ["C", 0.8333, 0.5, 0.1225], ["C", 0.0, 0.8333, 0.1225], ["C", 0.0, 0.3333, 0.1225], ["Si", 0.1667, 0.6667, 0.1633], ["Si", 0.3333, 0.0, 0.1633], ["Si", 0.1667, 0.1667, 0.1633], ["Si", 0.3333, 0.5, 0.1633], ["Si", 0.5, 0.8333, 0.1633], ["Si", 0.5, 0.3333, 0.1633], ["Si", 0.6667, 0.6667, 0.1633], ["Si", 0.8333, 0.0, 0.1633], ["Si", 0.6667, 0.1667, 0.1633], ["Si", 0.8333, 0.5, 0.1633], ["Si", 0.0, 0.8333, 0.1633], ["Si", 0.0, 0.3333, 0.1633], ["C", 1.0, 0.5, 0.1767], ["C", 0.1667, 0.8333, 0.1767], ["C", 0.0, 0.0, 0.1767], ["C", 0.1667, 0.3333, 0.1767], ["C", 0.3333, 0.6667, 0.1767], ["C", 0.3333, 0.1667, 0.1767], ["C", 0.5, 0.5, 0.1767], ["C", 0.6667, 0.8333, 0.1767], ["C", 0.5, 1.0, 0.1767], ["C", 0.6667, 0.3333, 0.1767], ["C", 0.8333, 0.6667, 0.1767], ["C", 0.8333, 0.1667, 0.1767], ["Si", 1.0, 0.5, 0.2177], ["Si", 0.1667, 0.8333, 0.2177], ["Si", 0.0, 0.0, 0.2177], ["Si", 0.1667, 0.3333, 0.2177], ["Si", 0.3333, 0.6667, 0.2177], ["Si", 0.3333, 0.1667, 0.2177], ["Si", 0.5, 0.5, 0.2177], ["Si", 0.6667, 0.8333, 0.2177], ["Si", 0.5, 1.0, 0.2177], ["Si", 0.6667, 0.3333, 0.2177], ["Si", 0.8333, 0.6667, 0.2177], ["Si", 0.8333, 0.1667, 0.2177], ["C", 0.1667, 0.6667, 0.2313], ["C", 0.3333, 0.0, 0.2313], ["C", 0.1667, 0.1667, 0.2313], ["C", 0.3333, 0.5, 0.2313], ["C", 0.5, 0.8333, 0.2313], ["C", 0.5, 0.3333, 0.2313], ["C", 0.6667, 0.6667, 0.2313], ["C", 0.8333, 0.0, 0.2313], ["C", 0.6667, 0.1667, 0.2313], ["C", 0.8333, 0.5, 0.2313], ["C", 0.0, 0.8333, 0.2313], ["C", 0.0, 0.3333, 0.2313], ["H", 0.1667, 0.6667, 0.2544], ["H", 0.3333, 0.0, 0.2544], ["H", 0.1667, 0.1667, 0.2544], ["H", 0.3333, 0.5, 0.2544], ["H", 0.5, 0.8333, 0.2544], ["H", 0.5, 0.3333, 0.2544], ["H", 0.6667, 0.6667, 0.2544], ["H", 0.8333, 0.0, 0.2544], ["H", 0.6667, 0.1667, 0.2544], ["H", 0.8333, 0.5, 0.2544], ["H", 0.0, 0.8333, 0.2544], ["H", 0.0, 0.3333, 0.2544], ["O", 0.19, 0.2055, 0.9124], ["O", 0.7618, 0.1318, 0.8605], ["O", 0.8417, 0.6681, 0.6294], ["La", 0.2006, 0.3879, 0.8006], ["O", 0.482, 0.6467, 0.9033], ["O", 0.5351, 0.0451, 0.8041], ["O", 0.6746, 0.491, 0.9135], ["La", 0.2654, 0.9575, 0.7314], ["O", 0.3414, 0.166, 0.6281], ["O", 0.1492, 0.3272, 0.9652], ["O", 0.1657, 0.5582, 0.7744], ["O", 0.5283, 0.2645, 0.836], ["Zr", 0.7446, 0.914, 0.8633], ["La", 0.2427, 0.5693, 0.7275], ["O", 0.2955, 0.3989, 0.6929], ["O", 0.5453, 0.8587, 0.8521], ["O", 0.0208, 0.8046, 0.9052], ["O", 0.5055, 0.0254, 0.9641], ["O", 0.1867, 0.6084, 0.6815], ["O", 0.1787, 0.8448, 0.9639], ["O", 0.7792, 0.1, 0.7423], ["O", 0.6361, 0.7259, 0.6858], ["O", 0.8283, 0.1635, 0.6295], ["O", 0.0815, 0.7828, 0.7601], ["La", 0.6174, 0.4658, 0.8681], ["La", 0.9346, 0.5434, 0.7835], ["O", 0.6671, 0.8217, 0.9637], ["O", 0.4111, 0.3533, 0.7847], ["O", 0.0061, 0.5157, 0.6277], ["O", 0.3288, 0.6621, 0.9613], ["O", 0.9726, 0.4758, 0.9651], ["La", 0.5177, 0.0649, 0.8618], ["La", 0.9892, 0.3597, 0.6646], ["O", 0.5186, 0.2692, 0.6902], ["O", 0.0218, 0.1613, 0.7754], ["O", 0.6527, 0.313, 0.6283], ["La", 0.6689, 0.4843, 0.6616], ["La", 0.9896, 0.754, 0.8552], ["Zr", 0.4455, 0.1811, 0.7956], ["La", 0.2355, 0.0243, 0.9257], ["O", 0.971, 0.1276, 0.6875], ["Zr", 0.994, 0.174, 0.7314], ["O", 0.125, 0.4836, 0.9023], ["O", 0.7747, 0.9555, 0.9064], ["La", 0.6025, 0.6179, 0.7876], ["O", 0.8134, 0.1648, 0.9648], ["O", 0.8818, 0.9783, 0.8291], ["O", 0.1719, 0.3423, 0.6308], ["La", 0.5182, 0.8639, 0.9314], ["O", 0.1749, 0.1351, 0.7283], ["O", 0.0012, 0.9989, 0.9617], ["O", 0.6133, 0.0151, 0.6861], ["O", 0.5027, 0.4944, 0.6277], ["La", 0.3241, 0.6448, 0.8663], ["O", 0.4668, 0.1606, 0.751], ["La", 0.711, 0.272, 0.7224], ["O", 0.16, 0.6954, 0.8346], ["O", 0.5188, 0.4885, 0.9643], ["La", 0.7793, 0.7398, 0.927], ["O", 0.2505, 0.0175, 0.8012], ["O", 0.626, 0.8068, 0.6254], ["O", 0.7468, 0.8494, 0.7689], ["O", 0.3341, 0.8431, 0.899], ["O", 0.5013, 0.1835, 0.9039], ["La", 0.7834, 0.0939, 0.7974], ["La", 0.4191, 0.3489, 0.7309], ["La", 0.9947, 0.9213, 0.7862], ["O", 0.927, 0.3366, 0.8088], ["La", 0.6115, 0.8508, 0.7272], ["La", 0.0653, 0.7183, 0.6613], ["La", 0.9696, 0.164, 0.9312], ["La", 0.0931, 0.6452, 0.9313], ["O", 0.4729, 0.5895, 0.744], ["O", 0.8458, 0.4528, 0.6841], ["O", 0.0082, 0.3599, 0.7231], ["La", 0.3308, 0.4451, 0.9314], ["O", 0.8474, 0.5122, 0.8617], ["O", 0.2418, 0.9614, 0.6818], ["O", 0.8437, 0.6487, 0.965], ["O", 0.3594, 0.187, 0.9642], ["O", 0.184, 0.4062, 0.8472], ["La", 0.4706, 0.0647, 0.6555], ["La", 0.6142, 0.3107, 0.9447], ["O", 0.7554, 0.7271, 0.8689], ["O", 0.0026, 0.0048, 0.6302], ["La", 0.4074, 0.6029, 0.6585], ["O", 0.8582, 0.6897, 0.8074], ["La", 0.9572, 0.3699, 0.8596], ["O", 0.3863, 0.8206, 0.7425], ["O", 0.4164, 0.633, 0.8103], ["La", 0.7824, 0.9468, 0.659], ["O", 0.7275, 0.4379, 0.7555], ["La", 0.3264, 0.7908, 0.7955], ["O", 0.1938, 0.8569, 0.6256], ["O", 0.3268, 0.6918, 0.6255], ["La", 0.1974, 0.1665, 0.6663]]}, "structure_after_r2scan": {"lattice_angstrom": [[9.228, 5.328, 0.0], [-9.228, 5.328, 0.0], [0.0, 0.0, 46.27]], "sites_fractional": [["Si", 1.0, 0.5021, 0.5926], ["Si", 0.1697, 0.8359, 0.5914], ["Si", 0.0009, 0.0002, 0.5951], ["Si", 0.1683, 0.3362, 0.5951], ["Si", 0.3292, 0.6716, 0.5916], ["Si", 0.3348, 0.1705, 0.5931], ["Si", 0.5012, 0.4998, 0.5924], ["Si", 0.6615, 0.8284, 0.5913], ["Si", 0.5008, 0.9993, 0.5824], ["Si", 0.6633, 0.3306, 0.5928], ["Si", 0.8352, 0.6669, 0.5941], ["Si", 0.8349, 0.1657, 0.5941], ["C", 0.1638, 0.6676, 0.5776], ["C", 0.3351, 0.0038, 0.5777], ["C", 0.1664, 0.168, 0.5803], ["C", 0.3337, 0.5029, 0.5799], ["C", 0.4986, 0.8321, 0.5766], ["C", 0.4997, 0.3334, 0.5785], ["C", 0.6684, 0.6658, 0.5789], ["C", 0.8327, 0.9984, 0.58], ["C", 0.6696, 0.1674, 0.5786], ["C", 0.8311, 0.4984, 0.5795], ["C", 0.0007, 0.8347, 0.5797], ["C", 0.0006, 0.3335, 0.5801], ["Si", 0.1651, 0.6658, 0.5376], ["Si", 0.3331, 0.0008, 0.5366], ["Si", 0.1664, 0.1674, 0.539], ["Si", 0.3326, 0.4997, 0.5386], ["Si", 0.4996, 0.8324, 0.5362], ["Si", 0.4999, 0.3339, 0.5381], ["Si", 0.6678, 0.6663, 0.5382], ["Si", 0.8343, 0.9998, 0.5387], ["Si", 0.6681, 0.1675, 0.5369], ["Si", 0.8326, 0.5002, 0.5386], ["Si", 0.9992, 0.8331, 0.5387], ["Si", 0.0007, 0.333, 0.5388], ["C", 0.1667, 0.5, 0.5244], ["C", 0.3333, 0.8333, 0.5244], ["C", 0.1667, 1.0, 0.5244], ["C", 0.3333, 0.3333, 0.5244], ["C", 0.5, 0.6667, 0.5244], ["C", 0.5, 0.1667, 0.5244], ["C", 0.6667, 0.5, 0.5244], ["C", 0.8333, 0.8333, 0.5244], ["C", 0.6667, 1.0, 0.5244], ["C", 0.8333, 0.3333, 0.5244], ["C", 0.0, 0.6667, 0.5244], ["C", 0.0, 0.1667, 0.5244], ["Si", 0.1667, 0.5, 0.4834], ["Si", 0.3333, 0.8333, 0.4834], ["Si", 0.1667, 1.0, 0.4834], ["Si", 0.3333, 0.3333, 0.4834], ["Si", 0.5, 0.6667, 0.4834], ["Si", 0.5, 0.1667, 0.4834], ["Si", 0.6667, 0.5, 0.4834], ["Si", 0.8333, 0.8333, 0.4834], ["Si", 0.6667, 1.0, 0.4834], ["Si", 0.8333, 0.3333, 0.4834], ["Si", 0.0, 0.6667, 0.4834], ["Si", 0.0, 0.1667, 0.4834], ["C", 0.1667, 0.6667, 0.4698], ["C", 0.3333, 0.0, 0.4698], ["C", 0.1667, 0.1667, 0.4698], ["C", 0.3333, 0.5, 0.4698], ["C", 0.5, 0.8333, 0.4698], ["C", 0.5, 0.3333, 0.4698], ["C", 0.6667, 0.6667, 0.4698], ["C", 0.8333, 0.0, 0.4698], ["C", 0.6667, 0.1667, 0.4698], ["C", 0.8333, 0.5, 0.4698], ["C", 0.0, 0.8333, 0.4698], ["C", 0.0, 0.3333, 0.4698], ["Si", 0.1667, 0.6667, 0.429], ["Si", 0.3333, 0.0, 0.429], ["Si", 0.1667, 0.1667, 0.429], ["Si", 0.3333, 0.5, 0.429], ["Si", 0.5, 0.8333, 0.429], ["Si", 0.5, 0.3333, 0.429], ["Si", 0.6667, 0.6667, 0.429], ["Si", 0.8333, 0.0, 0.429], ["Si", 0.6667, 0.1667, 0.429], ["Si", 0.8333, 0.5, 0.429], ["Si", 0.0, 0.8333, 0.429], ["Si", 0.0, 0.3333, 0.429], ["C", 1.0, 0.5, 0.4155], ["C", 0.1667, 0.8333, 0.4155], ["C", 0.0, 0.0, 0.4155], ["C", 0.1667, 0.3333, 0.4155], ["C", 0.3333, 0.6667, 0.4155], ["C", 0.3333, 0.1667, 0.4155], ["C", 0.5, 0.5, 0.4155], ["C", 0.6667, 0.8333, 0.4155], ["C", 0.5, 1.0, 0.4155], ["C", 0.6667, 0.3333, 0.4155], ["C", 0.8333, 0.6667, 0.4155], ["C", 0.8333, 0.1667, 0.4155], ["Si", 1.0, 0.5, 0.3746], ["Si", 0.1667, 0.8333, 0.3746], ["Si", 0.0, 0.0, 0.3746], ["Si", 0.1667, 0.3333, 0.3746], ["Si", 0.3333, 0.6667, 0.3746], ["Si", 0.3333, 0.1667, 0.3746], ["Si", 0.5, 0.5, 0.3746], ["Si", 0.6667, 0.8333, 0.3746], ["Si", 0.5, 1.0, 0.3746], ["Si", 0.6667, 0.3333, 0.3746], ["Si", 0.8333, 0.6667, 0.3746], ["Si", 0.8333, 0.1667, 0.3746], ["C", 0.1667, 0.6667, 0.361], ["C", 0.3333, 0.0, 0.361], ["C", 0.1667, 0.1667, 0.361], ["C", 0.3333, 0.5, 0.361], ["C", 0.5, 0.8333, 0.361], ["C", 0.5, 0.3333, 0.361], ["C", 0.6667, 0.6667, 0.361], ["C", 0.8333, 0.0, 0.361], ["C", 0.6667, 0.1667, 0.361], ["C", 0.8333, 0.5, 0.361], ["C", 0.0, 0.8333, 0.361], ["C", 0.0, 0.3333, 0.361], ["H", 0.1667, 0.6667, 0.3378], ["H", 0.3333, 0.0, 0.3378], ["H", 0.1667, 0.1667, 0.3378], ["H", 0.3333, 0.5, 0.3378], ["H", 0.5, 0.8333, 0.3378], ["H", 0.5, 0.3333, 0.3378], ["H", 0.6667, 0.6667, 0.3378], ["H", 0.8333, 0.0, 0.3378], ["H", 0.6667, 0.1667, 0.3378], ["H", 0.8333, 0.5, 0.3378], ["H", 0.0, 0.8333, 0.3378], ["H", 0.0, 0.3333, 0.3378], ["Si", 0.994, 0.4921, 0.9997], ["Si", 0.1646, 0.8308, 0.9998], ["Si", 0.9995, 0.9998, 0.9979], ["Si", 0.1631, 0.3315, 0.9996], ["Si", 0.3302, 0.6645, 0.9974], ["Si", 0.334, 0.1665, 0.999], ["Si", 0.506, 0.5047, 0.9999], ["Si", 0.6664, 0.8317, 0.9988], ["Si", 0.4947, 0.9988, 0.0], ["Si", 0.6672, 0.3353, 0.011], ["Si", 0.8343, 0.6665, 0.9998], ["Si", 0.8299, 0.166, 0.9995], ["C", 0.1634, 0.6624, 0.0126], ["C", 0.3307, 0.9994, 0.0136], ["C", 0.1671, 0.1659, 0.0125], ["C", 0.3338, 0.4996, 0.0123], ["C", 0.4982, 0.8324, 0.0123], ["C", 0.4985, 0.3334, 0.0142], ["C", 0.6692, 0.6686, 0.0139], ["C", 0.8326, 0.0001, 0.0124], ["C", 0.6638, 0.1651, 0.0144], ["C", 0.8343, 0.5013, 0.0151], ["C", 0.9996, 0.8341, 0.013], ["C", 0.997, 0.3298, 0.014], ["Si", 0.1665, 0.6655, 0.0536], ["Si", 0.3319, 0.9993, 0.0541], ["Si", 0.1661, 0.1656, 0.0536], ["Si", 0.3334, 0.5007, 0.0535], ["Si", 0.4988, 0.8323, 0.0535], ["Si", 0.4984, 0.3332, 0.0556], ["Si", 0.6672, 0.6679, 0.0542], ["Si", 0.834, 0.9999, 0.0536], ["Si", 0.6663, 0.1654, 0.0556], ["Si", 0.8347, 0.5015, 0.0558], ["Si", 0.9996, 0.8342, 0.0538], ["Si", 0.0001, 0.3324, 0.0542], ["C", 0.1667, 0.5, 0.0679], ["C", 0.3333, 0.8333, 0.0679], ["C", 0.1667, 1.0, 0.0679], ["C", 0.3333, 0.3333, 0.0679], ["C", 0.5, 0.6667, 0.0679], ["C", 0.5, 0.1667, 0.0679], ["C", 0.6667, 0.5, 0.0679], ["C", 0.8333, 0.8333, 0.0679], ["C", 0.6667, 1.0, 0.0679], ["C", 0.8333, 0.3333, 0.0679], ["C", 0.0, 0.6667, 0.0679], ["C", 0.0, 0.1667, 0.0679], ["Si", 0.1667, 0.5, 0.1088], ["Si", 0.3333, 0.8333, 0.1088], ["Si", 0.1667, 1.0, 0.1088], ["Si", 0.3333, 0.3333, 0.1088], ["Si", 0.5, 0.6667, 0.1088], ["Si", 0.5, 0.1667, 0.1088], ["Si", 0.6667, 0.5, 0.1088], ["Si", 0.8333, 0.8333, 0.1088], ["Si", 0.6667, 1.0, 0.1088], ["Si", 0.8333, 0.3333, 0.1088], ["Si", 0.0, 0.6667, 0.1088], ["Si", 0.0, 0.1667, 0.1088], ["C", 0.1667, 0.6667, 0.1225], ["C", 0.3333, 0.0, 0.1225], ["C", 0.1667, 0.1667, 0.1225], ["C", 0.3333, 0.5, 0.1225], ["C", 0.5, 0.8333, 0.1225], ["C", 0.5, 0.3333, 0.1225], ["C", 0.6667, 0.6667, 0.1225], ["C", 0.8333, 0.0, 0.1225], ["C", 0.6667, 0.1667, 0.1225], ["C", 0.8333, 0.5, 0.1225], ["C", 0.0, 0.8333, 0.1225], ["C", 0.0, 0.3333, 0.1225], ["Si", 0.1667, 0.6667, 0.1633], ["Si", 0.3333, 0.0, 0.1633], ["Si", 0.1667, 0.1667, 0.1633], ["Si", 0.3333, 0.5, 0.1633], ["Si", 0.5, 0.8333, 0.1633], ["Si", 0.5, 0.3333, 0.1633], ["Si", 0.6667, 0.6667, 0.1633], ["Si", 0.8333, 0.0, 0.1633], ["Si", 0.6667, 0.1667, 0.1633], ["Si", 0.8333, 0.5, 0.1633], ["Si", 0.0, 0.8333, 0.1633], ["Si", 0.0, 0.3333, 0.1633], ["C", 1.0, 0.5, 0.1767], ["C", 0.1667, 0.8333, 0.1767], ["C", 0.0, 0.0, 0.1767], ["C", 0.1667, 0.3333, 0.1767], ["C", 0.3333, 0.6667, 0.1767], ["C", 0.3333, 0.1667, 0.1767], ["C", 0.5, 0.5, 0.1767], ["C", 0.6667, 0.8333, 0.1767], ["C", 0.5, 1.0, 0.1767], ["C", 0.6667, 0.3333, 0.1767], ["C", 0.8333, 0.6667, 0.1767], ["C", 0.8333, 0.1667, 0.1767], ["Si", 1.0, 0.5, 0.2177], ["Si", 0.1667, 0.8333, 0.2177], ["Si", 0.0, 0.0, 0.2177], ["Si", 0.1667, 0.3333, 0.2177], ["Si", 0.3333, 0.6667, 0.2177], ["Si", 0.3333, 0.1667, 0.2177], ["Si", 0.5, 0.5, 0.2177], ["Si", 0.6667, 0.8333, 0.2177], ["Si", 0.5, 1.0, 0.2177], ["Si", 0.6667, 0.3333, 0.2177], ["Si", 0.8333, 0.6667, 0.2177], ["Si", 0.8333, 0.1667, 0.2177], ["C", 0.1667, 0.6667, 0.2313], ["C", 0.3333, 0.0, 0.2313], ["C", 0.1667, 0.1667, 0.2313], ["C", 0.3333, 0.5, 0.2313], ["C", 0.5, 0.8333, 0.2313], ["C", 0.5, 0.3333, 0.2313], ["C", 0.6667, 0.6667, 0.2313], ["C", 0.8333, 0.0, 0.2313], ["C", 0.6667, 0.1667, 0.2313], ["C", 0.8333, 0.5, 0.2313], ["C", 0.0, 0.8333, 0.2313], ["C", 0.0, 0.3333, 0.2313], ["H", 0.1667, 0.6667, 0.2544], ["H", 0.3333, 0.0, 0.2544], ["H", 0.1667, 0.1667, 0.2544], ["H", 0.3333, 0.5, 0.2544], ["H", 0.5, 0.8333, 0.2544], ["H", 0.5, 0.3333, 0.2544], ["H", 0.6667, 0.6667, 0.2544], ["H", 0.8333, 0.0, 0.2544], ["H", 0.6667, 0.1667, 0.2544], ["H", 0.8333, 0.5, 0.2544], ["H", 0.0, 0.8333, 0.2544], ["H", 0.0, 0.3333, 0.2544], ["O", 0.1752, 0.1865, 0.912], ["O", 0.7712, 0.107, 0.8526], ["O", 0.84, 0.663, 0.6297], ["La", 0.1962, 0.3765, 0.8], ["O", 0.4758, 0.6344, 0.9061], ["O", 0.5368, 0.0325, 0.8037], ["O", 0.574, 0.4096, 0.9132], ["La", 0.2551, 0.944, 0.7324], ["O", 0.3409, 0.1652, 0.6281], ["O", 0.151, 0.327, 0.9645], ["O", 0.1668, 0.5555, 0.7746], ["O", 0.5004, 0.2294, 0.8373], ["Zr", 0.7516, 0.8973, 0.8643], ["La", 0.2456, 0.5629, 0.7272], ["O", 0.3058, 0.4016, 0.6924], ["O", 0.5464, 0.8368, 0.8537], ["O", 0.9981, 0.7786, 0.9063], ["O", 0.5007, 0.0184, 0.9651], ["O", 0.1851, 0.6051, 0.6816], ["O", 0.169, 0.8317, 0.9648], ["O", 0.7804, 0.0847, 0.7418], ["O", 0.6288, 0.7315, 0.6866], ["O", 0.8268, 0.1625, 0.6294], ["O", 0.0443, 0.7641, 0.7542], ["La", 0.6025, 0.4428, 0.8663], ["La", 0.9224, 0.5246, 0.7763], ["O", 0.6646, 0.8225, 0.9637], ["O", 0.4067, 0.3341, 0.7853], ["O", 0.0066, 0.5139, 0.6277], ["O", 0.3255, 0.6636, 0.9619], ["O", 0.9642, 0.4713, 0.9654], ["La", 0.5241, 0.0429, 0.8597], ["La", 0.9925, 0.3573, 0.6644], ["O", 0.5093, 0.2522, 0.6883], ["O", 0.0188, 0.1398, 0.7759], ["O", 0.649, 0.3057, 0.6277], ["La", 0.6666, 0.4706, 0.661], ["La", 0.9753, 0.7358, 0.8558], ["Zr", 0.4396, 0.1596, 0.794], ["La", 0.1798, 0.9933, 0.9296], ["O", 0.9711, 0.1271, 0.688], ["Zr", 0.9974, 0.1674, 0.7322], ["O", 0.082, 0.4343, 0.9031], ["O", 0.7805, 0.9423, 0.9065], ["La", 0.5973, 0.5985, 0.7898], ["O", 0.8075, 0.1666, 0.9647], ["O", 0.9073, 0.9344, 0.8345], ["O", 0.1729, 0.3426, 0.6308], ["La", 0.5155, 0.8645, 0.9301], ["O", 0.1808, 0.1375, 0.7273], ["O", 0.0043, 0.0043, 0.9622], ["O", 0.6108, 0.0208, 0.686], ["O", 0.505, 0.4944, 0.6277], ["La", 0.3214, 0.6254, 0.8673], ["O", 0.4675, 0.1462, 0.7497], ["La", 0.6992, 0.2441, 0.7198], ["O", 0.1725, 0.6994, 0.8378], ["O", 0.5267, 0.5028, 0.9654], ["La", 0.7405, 0.7037, 0.928], ["O", 0.2496, 0.9848, 0.7928], ["O", 0.6263, 0.8109, 0.6254], ["O", 0.7341, 0.8389, 0.7741], ["O", 0.3126, 0.8042, 0.9009], ["O", 0.5851, 0.1239, 0.9066], ["La", 0.7829, 0.079, 0.7976], ["La", 0.4287, 0.3438, 0.7311], ["La", 0.9855, 0.8969, 0.7868], ["O", 0.9207, 0.3259, 0.8059], ["La", 0.6079, 0.8375, 0.7297], ["La", 0.0655, 0.7151, 0.6607], ["La", 0.9682, 0.1792, 0.9297], ["La", 0.1005, 0.6299, 0.9307], ["O", 0.4711, 0.5796, 0.7462], ["O", 0.8395, 0.4366, 0.6836], ["O", 0.0099, 0.3543, 0.7258], ["La", 0.3474, 0.4172, 0.9317], ["O", 0.8343, 0.4907, 0.8653], ["O", 0.2362, 0.9547, 0.6819], ["O", 0.8386, 0.6508, 0.9653], ["O", 0.358, 0.1829, 0.9637], ["O", 0.1741, 0.39, 0.8466], ["La", 0.4577, 0.0537, 0.6556], ["La", 0.6171, 0.26, 0.9439], ["O", 0.7332, 0.6973, 0.8702], ["O", 0.999, 0.0029, 0.6306], ["La", 0.4095, 0.602, 0.6578], ["O", 0.8466, 0.6535, 0.8062], ["La", 0.9483, 0.3547, 0.8574], ["O", 0.3816, 0.811, 0.7429], ["O", 0.4094, 0.6091, 0.813], ["La", 0.7791, 0.9509, 0.6595], ["O", 0.707, 0.4215, 0.7509], ["La", 0.3297, 0.7751, 0.797], ["O", 0.1969, 0.8594, 0.6258], ["O", 0.3314, 0.7002, 0.6257], ["La", 0.1983, 0.1652, 0.6671]]}, "definitions": "The barrier for holes is the channel's valence edge less the insulator's, and that for electrons is the insulator's conduction edge less the channel's. By our own rule, the glass's valence edge passes over one filled level for every 20 anions, which in oxides usually puts it 0.2 to 0.7 eV under the highest, and with nitrogen can put it further. Its conduction edge passes over up to as many empty levels that are spread over fewer than ten atoms.", "run_times": ["r²SCAN and HSE06 on the channel's crystal (8 atoms): 8 s on 16 vCPUs (Intel Xeon).", "melt, quench and vibrations of the glass with PET-MAD, 6 runs (92 atoms): 1,346 to 2,226 s each on 4 vCPUs (AMD EPYC).", "r²SCAN relaxation of the glass in the DFT code, 6 runs (92 atoms): 296 to 988 s each on 16 vCPUs (AMD EPYC, Intel Xeon).", "levels of the glass in the DFT code, once with HSE06 and twice with dielectric-dependent PBE0, 6 runs (92 atoms): 270 to 587 s each on 16 vCPUs (AMD EPYC, Intel Xeon).", "melt and quench of the insulator on the channel with PET-MAD, 10 runs (264 atoms): 1,138 to 2,673 s each on 16 vCPUs (AMD EPYC).", "r²SCAN relaxation of the stack in the DFT code, 10 runs (360 atoms): 321 to 1,353 s each on 16 vCPUs (Intel Xeon)."]}